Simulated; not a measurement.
{"formula": "Bi2S6O21", "space_group": "P-1", "property": "point defect", "of": {"defect": "Ho on Bi's site", "site": ["Bi", "2i", 0.3416, 0.4136, 0.7239]}, "method": {"name": "r²SCAN+rVV10 supercell at one k-point, searched from several starting structures in PBEsol, relaxed in VASP, given its energies by single points in our DFT code, corrected for its size, and set against HSE06's band edges, with the 4f electrons of Ho held in the core, as many as Ho³⁺ has", "program": "VASP 6.6.1 for the supercells' structures, with our DFT code for their energies, our DFT code for the band edges and the permittivity, and pydefect 0.10.1 for the correction", "known_error": "This sort of defect wasn't checked systematically, but donors' levels deeper than 0.1 eV were 0.4 eV from measured ones on average, and anion vacancies' 0.6 eV; any level at which the 4f shell of Ho gains or loses an electron is missing, and so is any charge that needs one; formation energies were 0.5 eV off for Schottky and Frenkel pairs, nearly all in halides, and a like calculation of neutral oxygen vacancies was 0.8 eV off. All those tests but the oxygen vacancies' had VASP's energies for the supercells, and not our DFT code's. The cells weren't relaxed again in our DFT code, which would usually change the energies only slightly."}, "notes": ["Charges from +2 to −2 were calculated, in a supercell of 116 atoms whose images lie 11.7 Å apart. There, at one mean-value k-point, away from Γ, VASP relaxed 18 defect structures with PBEsol, and then, with r²SCAN+rVV10, the best at each charge that the defect held. A relaxation stops, often at its first step in the second functional, once it is predicted to gain under 4 meV more in the first or 8 meV in the second, and that gain is counted. One that runs out of steps may have up to 50 meV left. The size correction (after Kumagai and Oba) uses a static permittivity of 10.0 to 16.1 by axis. Of two sites it is on the one that is lowest at a charge of 0, by 0.12 eV in PBEsol. Its other charges were started only there, and on another site its levels may differ.", "The 4f electrons of Ho are held in the core, so any band edge, level or trapping that they would bring is left out.", "O₂ is taken as no richer than at 1000 K and 1 bar, and all else is at 0 K.", "An electron that might trap itself beside it wasn't sought. Only the nearest neighbours are listed, so longer bonds may be left out. In such a compound of Bi, HSE06's gap may be too wide as well as too narrow, and the levels' depths err with it. The edges' error also passes into the formation energies of charged states, and of those with a shallow or localised carrier.", "The remaining notes are on the crystal's structure and ground state.", "A crystal with this formula and space group has been made, but this one began from another, predicted structure, and needn't have the same arrangement of atoms.", "Without spin–orbit coupling, a wide gap in r²SCAN+rVV10 of an oxide of Bi is typically within about 10% of the measured edge of absorption.", "With spin–orbit coupling a gap in r²SCAN+rVV10 is usually too narrow, so it needn't be nearer the real one than the gap without."], "caution": "Some of these results are doubtful; see the notes after them.", "structure": {"cell": {"a": 6.54, "b": 10.185, "c": 11.474, "alpha": 91.13, "beta": 97.35, "gamma": 94.39}, "sites": [["Bi", "2i", 0.0906, 0.0944, 0.2668], ["Bi", "2i", 0.3416, 0.4136, 0.7239], ["S", "2i", 0.0838, 0.8098, 0.4493], ["S", "2i", 0.1296, 0.446, 0.2349], ["S", "2i", 0.1658, 0.1698, 0.9296], ["S", "2i", 0.2218, 0.6736, 0.9089], ["S", "2i", 0.4247, 0.0672, 0.7746], ["S", "2i", 0.4673, 0.702, 0.5419], ["O", "2i", 0.0169, 0.5118, 0.6894], ["O", "2i", -0.0118, 0.0975, 0.8615], ["O", "2i", 0.0052, 0.4216, 0.1068], ["O", "2i", 0.029, 0.7978, 0.5672], ["O", "2i", 0.0706, 0.2474, 0.6423], ["O", "2i", 0.166, 0.9414, 0.4234], ["O", "2i", 0.1878, 0.7776, 0.8245], ["O", "2i", 0.1698, 0.165, 0.0545], ["O", "2i", 0.2127, 0.3225, 0.2698], ["O", "2i", 0.2107, 0.302, 0.8885], ["O", "2i", 0.2477, 0.7121, 0.0296], ["O", "2i", 0.2681, 0.7153, 0.4406], ["O", "2i", 0.2396, 0.0076, 0.7032], ["O", "2i", 0.2905, 0.5474, 0.2191], ["O", "2i", 0.3686, 0.5831, 0.8756], ["O", "2i", 0.381, 0.6272, 0.6325], ["O", "2i", 0.4115, 0.0191, 0.2044], ["O", "2i", 0.364, 0.0869, 0.9072], ["O", "2i", 0.4058, 0.3741, 0.5253], ["O", "2i", 0.4472, 0.1668, 0.4233], ["O", "2i", 0.5107, 0.803, 0.2637]], "relaxed_in": "r²SCAN+rVV10", "starting_structure": "a calculated one from the Alexandria database"}, "values": {"host_band_gap_eV": 6.02, "stable_charges": [0], "transition_levels": [], "formation_energy_with_fermi_level_at_valence_band_top_eV": {"0": -0.76}, "formation_energy_with_fermi_level_in_mid_gap_eV": -0.76, "growth_for_these_energies": {"favours_the_defect": "most", "chemical_potentials_from_elements_at_0_K_eV": {"Ho": -11.62, "Bi": -4.83}, "in_equilibrium_with": ["solid SO₃ from the Materials Project", "solid Ho₂(SO₄)₃ (structure by analogy)"]}}, "ground_state": {"method": "r²SCAN+rVV10", "program": "our DFT code", "energy_above_hull_meV_per_atom": 0, "magnetic_order": "none"}, "notes_on_the_results": {"notes": ["Its formation energy is below zero at every Fermi level, so either the crystal takes up this defect in bulk, or a competing phase that would limit it isn't listed.", "Aligned by the mean electrostatic potential, HSE06's valence-band top lies 0.75 eV below r²SCAN+rVV10's, and its conduction-band bottom 0.34 eV above r²SCAN+rVV10's, whose gap is 4.92 eV with the supercell's settings. These values leave out spin–orbit coupling, which narrows the ground state's gap by 1.12 eV. Unless it is said below, a deep level stays put while those edges move, so its depth changes by that edge's shift.", "The formation energies and levels are from single points in our DFT code with r²SCAN+rVV10, at the same k-point, on the structures that VASP relaxed: the perfect cell's and the defect's at charges of +2 and 0, and also as the trapped hole distorts it. The elements' energies are our DFT code's too, as the chemical potentials are. The structures, the spins, the orbitals that decide which states count and the relaxation that follows a capture are VASP's. So are r²SCAN's own gap and band edges above, and the energy by which the perfect crystal traps a carrier, which therefore compares only roughly with the energies here. Our DFT code holds the 4f electrons of Ho in the core too, with an f projector that was set by agreement with VASP.", "At a charge of 0, it has 8 O at 2.29 to 2.38 Å, where Bi had 8 O at 2.40 to 2.47 Å. At a charge of +1 the defect has the localised hole. 63% of its orbital is on one O, with 34% in all on two more O nearby. The first O's bond to S, of 1.45 Å, lengthens by 0.05 Å, and its bond to Bi, of 2.41 Å, lengthens by 0.53 Å. The O moves 0.33 Å relative to those neighbours.", "The following capture's numbers are only for information, and aren't settled, since the energy of one of its two charges isn't. At a charge of +1 the defect can capture an electron from the conduction-band bottom, which frees 4.97 eV. The atoms then move, by 6.3 amu^½ Å in mass-weighted distance, and give 1.64 eV to phonons, so the emission peaks at 3.34 eV. Of that relaxation, 0.44 eV is the correction for the cell's size, mostly for the ions' polarisation beyond it. The motion and its forces are only those within the cell. By the forces that set off that motion, the phonons' mean energy is 74 meV, and so the Huang–Rhys factor is 22. That makes the band 0.82 eV wide at half its height in the cold, and 0.87 eV at 300 K. The two states' parabolas cross 1.7 eV up, which is the classical barrier to capture without light. Any error in HSE06's gap passes into these energies.", "A hole traps itself beside it by 1.05 eV, and in the perfect crystal by 1.32 eV, both by VASP, so the defect hardly binds it, and the energy and levels at a charge of +1 aren't counted.", "These numbers aren't settled, and are only for information. With the Fermi level at the valence-band top, the formation energy came out at −0.01 eV at a charge of +2 and −1.81 eV at +1. A localised carrier's energy is from an orbital of the distorted cell without it, and moves with its band edge from r²SCAN to HSE06. Counted from the valence-band top, the runs put the level (+1/0) at 1.05 eV.", "The remaining notes are on the crystal's structure and ground state.", "The crystal's relaxation moved far from the starting structure.", "The crystal's strongest bonds, judged by their lengths, formed layers before its relaxation, and now form a three-dimensional network.", "The ground state's band edges weren't searched for again with spin–orbit coupling, so its gap with that may be too wide."]}, "run_times": {"this_property": ["Our DFT code, r²SCAN single point, 2 runs (58 atoms): 14 s (16 k-points) and 39 s (60 k-points) on 16 vCPUs (AMD EPYC).", "Our DFT code, r²SCAN single point with band energies, 2 runs (58 atoms, 16 k-points): 20 s (bands at 14 k-points) and 51 s (bands at 63 k-points) on 16 vCPUs (AMD EPYC).", "Our DFT code, HSE06 single point with band energies (58 atoms, 8 k-points, bands at 1 k-point): 5.6 min on 32 vCPUs (AMD EPYC).", "Our DFT code, r²SCAN single point with band energies (58 atoms, 32 k-points, bands at 4 k-points): 27 s on 16 vCPUs (AMD EPYC).", "Our DFT code, r²SCAN DFPT Γ-point phonons, permittivity and Born charges with their ground state (58 atoms, 16 k-points, further k-points of its own for the field's response): 5.2 min on 16 vCPUs (AMD EPYC).", "pydefect, finite-size charge corrections, 21 runs: 2 to 16 s each on 4 vCPUs (AMD EPYC), summing to 2.2 min.", "Our DFT code, r²SCAN+rVV10 single point, 3 runs (116 atoms, 1 k-point): from 64 s to 72 s on 16 vCPUs (Intel Xeon), summing to 3.4 min.", "Our DFT code, r²SCAN+rVV10 single point (116 atoms, 1 k-point): 49 s on 4 vCPUs (Intel Xeon).", "Our DFT code, r²SCAN+rVV10 single point with band energies (58 atoms, 32 k-points, bands at 4 k-points): 75 s on 4 vCPUs (Intel Xeon).", "Our DFT code, r²SCAN+rVV10 single point with band energies (58 atoms, 32 k-points, bands at 12 k-points): 80 s on 16 vCPUs (Intel Xeon).", "Its runs, timed or not, include those on the perfect crystal, and any on an element, but not those behind its hull of competing phases."]}}